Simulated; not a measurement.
{"series": "Ions by the loss of F from CFClX2, in the gas", "what_changes": "the ligand X", "about": "These values are gathered from the members' own records, and the series may have further members that aren't given here. A pair of members is compared in the methods that have both. The methods disagree on it if two put it in opposite orders, each by more than any stated margin, and it's otherwise too close to tell if one is within that margin. Signs are counted likewise. A percentage is null where the mean size is within the margin. Agreement between methods doesn't show that they're right.", "quantities": [{"quantity": "the threshold at 0 K of dissociative attachment, with the electron on what is lost, in eV", "methods_and_checks": ["A threshold is the least energy that an electron has to bring for the parts at rest, with no barrier or resonance calculated, and a negative one means that the step gives out energy. Single points in PySCF, in a triple-zeta basis with diffuse functions (quadruple zeta for CCSD(T)), on ωB97X-D3(BJ) structures, with a shared spin–orbit shift and, unless the value is vertical, zero-point energy. A member may never have been made. Each ion has the lowest form that any start reached. Other isomers weren't searched for, and may lie lower. Thresholds of attachment aren't checked against measurements."], "members": [{"member": "e⁻ + CH2FCl → CH2Cl + F⁻ (X = H)", "ωB97M-V": 1.36, "PBE0-D3(BJ)": 1.34, "r²SCAN-D4": 1.23, "B2GP-PLYP-D3(BJ)": 1.24, "CCSD(T)": 1.32}, {"member": "e⁻ + CFClBr2 → CClBr2 + F⁻ (X = Br)", "ωB97M-V": 1.17, "PBE0-D3(BJ)": 1.07, "r²SCAN-D4": 1.04, "B2GP-PLYP-D3(BJ)": 0.99, "CCSD(T)": 1.09}, {"member": "e⁻ + CFClI2 → CClI2 + F⁻ (X = I)", "ωB97M-V": 1.03, "PBE0-D3(BJ)": 0.94, "r²SCAN-D4": 0.91, "B2GP-PLYP-D3(BJ)": 0.86, "CCSD(T)": 0.94}], "agreement": {"margin": 0.05, "all methods": {"on_each_member's_sign": {"agree": 3, "disagree": 0}, "on_each_pair's_order": {"agree": 3, "disagree": 0}}, "PBE0-D3(BJ) against ωB97M-V": {"on_each_member's_sign": {"agree": 3, "disagree": 0}, "on_each_pair's_order": {"agree": 3, "disagree": 0}, "mean_difference": -0.07, "mean_absolute_difference_as_percent_of_the_mean_size": 5.9, "mean_absolute_difference_in_changes_between_members_as_percent_of_their_mean_size": 24.2}, "r²SCAN-D4 against ωB97M-V": {"on_each_member's_sign": {"agree": 3, "disagree": 0}, "on_each_pair's_order": {"agree": 3, "disagree": 0}, "mean_difference": -0.127, "mean_absolute_difference_as_percent_of_the_mean_size": 10.7, "mean_absolute_difference_in_changes_between_members_as_percent_of_their_mean_size": 3.0}, "B2GP-PLYP-D3(BJ) against ωB97M-V": {"on_each_member's_sign": {"agree": 3, "disagree": 0}, "on_each_pair's_order": {"agree": 3, "disagree": 0}, "mean_difference": -0.157, "mean_absolute_difference_as_percent_of_the_mean_size": 13.2, "mean_absolute_difference_in_changes_between_members_as_percent_of_their_mean_size": 18.2}, "CCSD(T) against ωB97M-V": {"on_each_member's_sign": {"agree": 3, "disagree": 0}, "on_each_pair's_order": {"agree": 3, "disagree": 0}, "mean_difference": -0.07, "mean_absolute_difference_as_percent_of_the_mean_size": 5.9, "mean_absolute_difference_in_changes_between_members_as_percent_of_their_mean_size": 15.2}}}, {"quantity": "the threshold at 0 K of dissociative ionisation, in eV", "methods_and_checks": ["A threshold is the least energy that an electron has to bring for the parts at rest, with no barrier or resonance calculated, and a negative one means that the step gives out energy. Single points in PySCF, in a triple-zeta basis with diffuse functions (quadruple zeta for CCSD(T)), on ωB97X-D3(BJ) structures, with a shared spin–orbit shift and, unless the value is vertical, zero-point energy. A member may never have been made. Each ion has the lowest form that any start reached. Other isomers weren't searched for, and may lie lower. The check that follows covers only the members that are marked as within it. On 16 measured thresholds of dissociative ionisation (of halomethanes, three hydrides and three carbonyls), ωB97M-V is off by a mean of 0.25 eV (2.1%), which passes the limit of 3% that was set beforehand, as do its trends."], "members": [{"member": "e⁻ + CH2FCl → CH2Cl⁺ + F + 2 e⁻ (X = H)", "note": "It's within the check.", "ωB97M-V": 13.36, "PBE0-D3(BJ)": 13.42, "r²SCAN-D4": 13.46, "B2GP-PLYP-D3(BJ)": 13.3, "CCSD(T)": 13.36}, {"member": "e⁻ + CFClBr2 → CClBr2⁺ + F + 2 e⁻ (X = Br)", "note": "It's within the check.", "ωB97M-V": 12.35, "PBE0-D3(BJ)": 12.19, "r²SCAN-D4": 12.19, "B2GP-PLYP-D3(BJ)": 12.16, "CCSD(T)": 12.33}, {"member": "e⁻ + CFClI2 → CClI2⁺ + F + 2 e⁻ (X = I)", "note": "It's within the check.", "ωB97M-V": 12.01, "PBE0-D3(BJ)": 11.81, "r²SCAN-D4": 11.79, "B2GP-PLYP-D3(BJ)": 11.74, "CCSD(T)": 11.89}], "agreement": {"margin": 0.05, "all methods": {"on_each_member's_sign": {"agree": 3, "disagree": 0}, "on_each_pair's_order": {"agree": 3, "disagree": 0}}, "PBE0-D3(BJ) against ωB97M-V": {"on_each_member's_sign": {"agree": 3, "disagree": 0}, "on_each_pair's_order": {"agree": 3, "disagree": 0}, "mean_difference": -0.1, "mean_absolute_difference_as_percent_of_the_mean_size": 1.1, "mean_absolute_difference_in_changes_between_members_as_percent_of_their_mean_size": 19.3}, "r²SCAN-D4 against ωB97M-V": {"on_each_member's_sign": {"agree": 3, "disagree": 0}, "on_each_pair's_order": {"agree": 3, "disagree": 0}, "mean_difference": -0.0933, "mean_absolute_difference_as_percent_of_the_mean_size": 1.3, "mean_absolute_difference_in_changes_between_members_as_percent_of_their_mean_size": 23.7}, "B2GP-PLYP-D3(BJ) against ωB97M-V": {"on_each_member's_sign": {"agree": 3, "disagree": 0}, "on_each_pair's_order": {"agree": 3, "disagree": 0}, "mean_difference": -0.173, "mean_absolute_difference_as_percent_of_the_mean_size": 1.4, "mean_absolute_difference_in_changes_between_members_as_percent_of_their_mean_size": 15.6}, "CCSD(T) against ωB97M-V": {"on_each_member's_sign": {"agree": 3, "disagree": 0}, "on_each_pair's_order": {"agree": 3, "disagree": 0}, "mean_difference": -0.0467, "mean_absolute_difference_as_percent_of_the_mean_size": 0.4, "mean_absolute_difference_in_changes_between_members_as_percent_of_their_mean_size": 8.9}}}, {"quantity": "the threshold at 0 K of dissociative attachment, with the electron on what remains, in eV", "methods_and_checks": ["A threshold is the least energy that an electron has to bring for the parts at rest, with no barrier or resonance calculated, and a negative one means that the step gives out energy. Single points in PySCF, in a triple-zeta basis with diffuse functions (quadruple zeta for CCSD(T)), on ωB97X-D3(BJ) structures, with a shared spin–orbit shift and, unless the value is vertical, zero-point energy. A member may never have been made. Each ion has the lowest form that any start reached. Other isomers weren't searched for, and may lie lower. Thresholds of attachment aren't checked against measurements."], "members": [{"member": "e⁻ + CH2FCl → CH2Cl⁻ + F (X = H)", "ωB97M-V": 4.03, "PBE0-D3(BJ)": 4.08, "r²SCAN-D4": 4.07, "B2GP-PLYP-D3(BJ)": 4.03, "CCSD(T)": 4.0}, {"member": "e⁻ + CFClBr2 → CClBr2⁻ + F (X = Br)", "ωB97M-V": 2.31, "PBE0-D3(BJ)": 2.23, "r²SCAN-D4": 2.17, "B2GP-PLYP-D3(BJ)": 2.18, "CCSD(T)": 2.14}, {"member": "e⁻ + CFClI2 → CClI2⁻ + F (X = I)", "ωB97M-V": 2.1, "PBE0-D3(BJ)": 1.98, "r²SCAN-D4": 1.92, "B2GP-PLYP-D3(BJ)": 1.96, "CCSD(T)": 1.92}], "agreement": {"margin": 0.05, "all methods": {"on_each_member's_sign": {"agree": 3, "disagree": 0}, "on_each_pair's_order": {"agree": 3, "disagree": 0}}, "PBE0-D3(BJ) against ωB97M-V": {"on_each_member's_sign": {"agree": 3, "disagree": 0}, "on_each_pair's_order": {"agree": 3, "disagree": 0}, "mean_difference": -0.05, "mean_absolute_difference_as_percent_of_the_mean_size": 3.0, "mean_absolute_difference_in_changes_between_members_as_percent_of_their_mean_size": 8.8}, "r²SCAN-D4 against ωB97M-V": {"on_each_member's_sign": {"agree": 3, "disagree": 0}, "on_each_pair's_order": {"agree": 3, "disagree": 0}, "mean_difference": -0.0933, "mean_absolute_difference_as_percent_of_the_mean_size": 4.3, "mean_absolute_difference_in_changes_between_members_as_percent_of_their_mean_size": 11.4}, "B2GP-PLYP-D3(BJ) against ωB97M-V": {"on_each_member's_sign": {"agree": 3, "disagree": 0}, "on_each_pair's_order": {"agree": 3, "disagree": 0}, "mean_difference": -0.09, "mean_absolute_difference_as_percent_of_the_mean_size": 3.2, "mean_absolute_difference_in_changes_between_members_as_percent_of_their_mean_size": 7.3}, "CCSD(T) against ωB97M-V": {"on_each_member's_sign": {"agree": 3, "disagree": 0}, "on_each_pair's_order": {"agree": 3, "disagree": 0}, "mean_difference": -0.127, "mean_absolute_difference_as_percent_of_the_mean_size": 4.5, "mean_absolute_difference_in_changes_between_members_as_percent_of_their_mean_size": 7.8}}}]}